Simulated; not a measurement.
{"formula": "V2GaN", "space_group": "P6_3/mmc", "property": "magnetic moments under pressure", "method": {"name": "r²SCAN, from cells of slightly less and more volume with the shape and atoms relaxed, at 0 K", "program": "dft", "known_error": "In our tests of r²SCAN on three strongly magnetic metals, the net moment's fall with pressure was within 12% of the measured one in two of them, but three times too small in YFe₂, and in 29 crystals whose d ln m/d ln V was 1 or more, another meta-GGA found no magnetic order in half, and typically differed by a factor of two in the rest."}, "notes": ["The remaining notes are on the crystal's structure and ground state.", "r²SCAN can give a metal moments that are too large, or that the real one lacks, and can choose the wrong order."], "caution": "Some of these results are doubtful; see the notes after them.", "structure": {"cell": {"a": 2.876, "c": 13.023}, "sites": [["V", "4f", "1/3", "2/3", 0.587], ["Ga", "2c", "1/3", "2/3", 0.25], ["N", "2a", 0, 0, 0]], "relaxed_in": "r²SCAN", "starting_structure": "a calculated one from the Materials Project"}, "values": {"log_moment_slope_with_log_volume": 6.41, "hydrostatic_bulk_modulus_GPa": 148}, "ground_state": {"method": "r²SCAN", "program": "dft", "energy_above_hull_meV_per_atom": 7, "magnetic_order": "antiferromagnetic"}, "notes_on_the_results": {"notes": ["With 2% less and more volume (steps of 0.02 in ln V), and the shape and atoms relaxed, in the same magnetic order, the pressure changes by +3.08 and −2.84 GPa, which is a bulk modulus of 148 GPa. Each 1% of volume changes a by 0.34% and c by 0.32%.", "The integral of the spin density's size, which is 0.57 μB per atom, changes by −13.86% when squeezed and by +11.76% when stretched, so d ln m/d ln V is 6.41.", "Its elastic constants didn't settle whether the structure is mechanically stable, and these results are for it with its symmetry kept.", "The remaining notes are on the crystal's structure and ground state.", "In its magnetic order, a distortion strains the crystal by up to 0.3% and shifts atoms by up to 0.01 Å, which is averaged out in the structure that is given."]}, "run_times": {"this_property": ["r²SCAN relaxation in a fixed cell, 6 runs (16 atoms, 480 k-points, spin-polarised): from 33 s (2 steps) to 53 s (4 steps) on 16 vCPUs (AMD EPYC), summing to 4.0 min."]}}